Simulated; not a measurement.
{"step": "AlClF* → AlCl* + F*", "face": "NiAl(100)", "about": "Part of a network of reactions for the thermal atomic layer deposition of NiAl on itself. The slab was cut from the crystal at rev-vdW-DF2's lattice (a = 2.881 Å), and is 8.6 Å thick, with its lowest 57% of atoms held and Al outermost. In rev-vdW-DF2 its surface energy is 26% above that of the lowest face that was tried, (110), at chemical potentials midway between those of the film's equilibria with its two neighbouring solids. In rev-vdW-DF2's tests of this slab with Cl, CO and an adatom, a finer k-mesh than the energies' moved an energy of adsorption by up to 0.02 eV (1.4%), a wider cell (where the site was the same) by 0.007 eV (0.4%), and more held layers by 0.03 eV (1.9%), where the percentages are of those energies' mean size.", "method": "Plane-wave PAW DFT in our DFT code. rev-vdW-DF2 made the structures and vibrations, from starts that learned potentials proposed, and r²SCAN+rVV10, optB88-vdW and RPBE are single points on those structures. optB88-vdW is close kin to rev-vdW-DF2, so their agreement shows little, and RPBE has no dispersion, so it binds large fragments too weakly. A star marks what is adsorbed. Each fragment is alone in its cell on a clean face, where a film that grows is crowded and rough. Energies are electronic, with no zero-point energy unless they say so. The slab is Al48Ni36, with its lowest 48 atoms held, in a cell of 1.00 nm² by 25 Å, with a dipole correction. Its k-mesh is 2×2 shifted for structures and 3×3 shifted for energies, which are extrapolated from a Gaussian smearing of 0.2 eV. Each energy had a search for lower electronic states. rev-vdW-DF2's also tested for a magnet, and the other methods have spin only where it found one. Wavenumbers are with the slab held still, so by the reduced mass the stretch of a bond to one of its atoms is too low, by up to about half where that atom is much the lighter. Reactants and products are each at their lowest found, and apart, from runs that aren't among those timed here. Atoms count as bonded within 1.22 times the sum of their covalent radii plus 0.1 Å, and hollows of different stacking aren't told apart.", "search": "The learned potential PET-MAD began 18 scans and 40 guesses with the bonds half made, and refined the lowest, which it also tried at 24 other places. Another learned potential climbed from 32 copies of the lowest tops. DFT tried 3 of the lowest paths, and a lower one may exist. Moves between sites and conformers are taken to be faster than the step. One calculator jumped between all these structures, which is the likely cause of any warning on its trajectory's energy.", "known_errors": ["Against 15 barriers of small molecules on Ru, Rh, Ir and NiAl, derived from measurements (three are those of functionals that match molecular beams, one of them RPBE), the mean absolute error was 0.41 eV (46% of the mean size) in rev-vdW-DF2, 0.50 (55%) in r²SCAN+rVV10, 0.35 (39%) in optB88-vdW and 0.16 (18%) in RPBE. On average rev-vdW-DF2 put the 7 from the gas 0.56 eV (77%) too low, the 5 splittings on the surface 0.29 eV (31%) too low and the 3 recombinations 0.28 eV (22%) too high. In rev-vdW-DF2, 29 differences between them of over 0.2 eV (0.87 on average) were 58% off, and 86% had the right sign. So rev-vdW-DF2 missed our pass mark (0.2 eV and 25%, with differences under 50% off and 85% right in sign). RPBE met it. Trends between faces are barely tested. No measured case had a halogen, a precursor or a large ligand, or was on Mo or a silicide.", "In all 26 whole reactions that were checked against tabulated enthalpies (of metal halides, carbonyls and RuO₄), all four methods put the way from the gaseous precursor to the film too far uphill, by a mean 1.6 to 1.9 eV a molecule (47% to 57% of the mean size). Their spread doesn't show this error, and how it's shared among the steps is unknown.", "A random 162 steps were searched again on PET-MAD alone, about three times as hard and from another seed. In rev-vdW-DF2 its top was over 0.1 eV lower (about 14% of a typical barrier) in 24, and that much higher in 11. Only 10 of the lower ones were converged saddles that lead to the products, and those were at most 0.5 eV lower.", "As a test of the program alone, VASP made r²SCAN+rVV10 single points on the same structures for 1099 steps of smaller fragments without spin. Its barriers differed from our DFT code's by a mean 0.004 eV (0.6% of their mean size), and by at most 0.03."], "outcome": "The top is a saddle that was converged on DFT's forces, with a negative curvature along its mode. DFT relaxations from its two sides gave the structures before and after it. Those could stop at 0.05 eV/Å, so either may be a shelf and no true minimum.", "top_above_the_reactants_eV": {"rev-vdW-DF2": 0.38, "r²SCAN+rVV10": 0.52, "optB88-vdW": 0.35, "RPBE": 0.34, "range": "0.18 eV, 45% of their mean size (0.17 eV without RPBE)"}, "reaction_energy_eV": {"rev-vdW-DF2": -0.42, "r²SCAN+rVV10": -0.4, "optB88-vdW": -0.44, "RPBE": -0.56, "range": "0.16 eV, 35% of their mean size (0.04 eV without RPBE)", "signs": "agree"}, "rates": {"about": "By transition-state theory, at kT/h over the highest in free energy of the top and the two sides, with no tunnelling, diffusion or count of equivalent paths. Where two fragments meet, a constant is per site, and is to be multiplied by both coverages. The adsorbate's atoms vibrate harmonically on a rigid slab, with imaginary modes and those under 50 cm⁻¹ raised to that, which understates the entropy of what is loosely bound.", "°C": [200, 300, 400], "forward": {"rev-vdW-DF2_zero_point_change_to_the_top_eV": -0.01, "rev-vdW-DF2_prefactor_over_the_top_at_300_°C_per_s": "6.2e+12", "log10_rate_constant_per_s": {"rev-vdW-DF2": [8.9, 9.6, 10.1], "r²SCAN+rVV10": [7.3, 8.3, 9.0], "optB88-vdW": [9.2, 9.8, 10.3], "RPBE": [9.3, 10.0, 10.4], "range": [2.0, 1.7, 1.4], "range_without_RPBE": [1.9, 1.5, 1.3]}}, "backward": {"rev-vdW-DF2_zero_point_change_to_the_top_eV": -0.01, "rev-vdW-DF2_prefactor_over_the_top_at_300_°C_per_s": "3.4e+12", "log10_rate_constant_per_s": {"rev-vdW-DF2": [4.2, 5.6, 6.7], "r²SCAN+rVV10": [2.8, 4.5, 5.7], "optB88-vdW": [4.2, 5.7, 6.7], "RPBE": [3.0, 4.7, 5.9], "range": [1.4, 1.2, 1.0], "range_without_RPBE": [1.4, 1.2, 1.0]}}}, "in_rev-vdW-DF2": {"apart": {"AlClF*": "Al to 4 Al; F to 1 Al", "AlCl*": "Al to 4 Al", "F*": "F to 1 Al"}, "along_the_path": {"before": {"eV_against_the_top_on_the_structures_mesh": -0.4, "parting_Al1–F3_Å": 1.88, "bonded": "Al to 4 Al; F to 1 Al"}, "top": {"eV_against_the_top_on_the_structures_mesh": 0.0, "parting_Al1–F3_Å": 2.91, "bonded": "Al to 2 Al; F to 1 Al"}, "after": {"eV_against_the_top_on_the_structures_mesh": -0.62, "parting_Al1–F3_Å": 4.55, "bonded": "Al to 4 Al; F to 1 Al"}}, "at_the_top": {"bonds_to_the_slab_Å": {"Al1–Al(s)": [2.55, 2.6], "F3–Al(s)": [1.71]}, "own_bonds_Å": {"Al1–Cl2": 2.11}, "bader_charge_e": -1.2, "bader_charges_e": {"Al1": 0.53, "Cl2": -0.81, "F3": -0.92}, "work_function_eV": {"clean": 4.22, "with_it": 5.05}, "largest_move_of_a_slab_atom_Å": 0.14, "wavenumbers_cm-1": "68i 45 54 103 113 157 184 524 538", "structure_Å": "Al1 0.00 0.00 2.14; Cl2 -0.08 0.03 4.25; F3 2.84 -0.58 1.82; Al(s) -0.86 -1.32 0.08; Al(s) 0.72 1.21 0.02; Al(s) 3.10 -0.48 0.13"}}, "run_times": ["a search for a fragment's poses with the learned potential PET-MAD (87 atoms): 291 s on 16 vCPUs (AMD EPYC).", "a search for a step's saddles with the learned potential PET-MAD (87 atoms): 553 s on 16 vCPUs (Intel Xeon).", "rev-vdW-DF2 search for a saddle and its ends in our DFT code, with the learned potential PET-MAD choosing the steps (87 atoms): 1,724 s on 16 vCPUs (Intel Xeon).", "rev-vdW-DF2 relaxation of a slab in our DFT code (84 atoms): 53 s on 16 vCPUs (Intel Xeon).", "rev-vdW-DF2 single point on a slab in our DFT code, with a search for lower electronic states, 3 runs (84 to 87 atoms): 25 to 516 s each on 16 vCPUs (AMD EPYC, Intel Xeon).", "r²SCAN+rVV10 single point on a slab in our DFT code, with a search for lower electronic states, 2 runs (84 to 87 atoms): 214 to 291 s each on 16 vCPUs (Intel Xeon).", "optB88-vdW single point on a slab in our DFT code, with a search for lower electronic states, 2 runs (84 to 87 atoms): 37 to 149 s each on 16 vCPUs (AMD EPYC, Intel Xeon).", "RPBE single point on a slab in our DFT code, with a search for lower electronic states, 2 runs (84 to 87 atoms): 58 to 87 s each on 16 vCPUs (Intel Xeon).", "searches for saddles and their ends with a learned potential, and not DFT (87 atoms): 18 s on one shared H100.", "rev-vdW-DF2 force constants of an adsorbate by finite differences in our DFT code (87 atoms): 232 s on 16 vCPUs (Intel Xeon)."]}